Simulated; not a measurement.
{"formula": "Sr2CrO4", "space_group": "Pnma", "property": "orbital make-up of the electronic states", "method": {"name": "r²SCAN+U (U = 1 eV on Cr), with Löwdin's projections of the states", "program": "our DFT code", "known_error": "In our tests on eleven compounds of Cr to Ni, VASP's U, which acts on other orbitals than our DFT code's, gave the d states 1 to 9 points more of the valence edge, in one made the lowest empty state another band's, and moved the d states' centre up by up to 0.4 eV and the anion's p down by up to 0.6 in the five where those were compared, while another choice of orbitals often changes a share by 10 to 60% of itself."}, "notes": ["Our DFT code projects the states on free atoms' orbitals, made orthogonal by Löwdin's method, and our own script averages over energy, so counts and shares are approximate.", "A shell's centre is the mean energy of the middle 80% of its filled states, over all its element's atoms, and its marks are the means around their 10% and 90% points. Its count includes its share of the bonds, so a formally empty shell has one too.", "What a shell has below the lowest energy that is counted, as in the 2s bands of N, O and F, is left out, so its count can be short.", "Energies are from the valence-band top, and states are counted down to −12 eV. A shell may have gaps between its marks, so its centre is a mean and needn't be a level. Weight in a distant band can pull a mark far out, and the centre too.", "The U lowers the filled states of the shell that it acts on and raises the empty ones, so these figures depend on its size.", "The shares of the highest filled and the lowest empty state are means over any states that are degenerate with them. Those within 0.3 eV can differ, since a flatter band nearby can outweigh that state.", "The rest of the states lies in shells that aren't named, such as most elements' outer s, or in no orbital, as between the atoms. Most metals' empty p shells aren't projected on, so their neighbours' counts and shares take in part of that weight.", "The empty d shell of Sr is projected on for the shares, and not for the counts.", "The d shell of Sr is wide enough to take in part of the neighbours' states, so its weight in the filled states can be too high.", "The remaining notes are on the crystal's structure and ground state.", "In our tests on oxides, the gap in r²SCAN with a U missed measured ones by 0.5 eV on average, and was about as often too wide as too narrow.", "r²SCAN+U can choose the wrong magnetic order, or give one to a crystal that really has none."], "caution": "The crystal's structure or ground state is in some doubt; see the notes after the results.", "values": {"filled_shells": {"Cr 3d": {"electrons_per_atom": 4.0, "centre_eV": -3.89, "lower_mark_eV": -5.5, "upper_mark_eV": -0.2}, "O 2p": {"electrons_per_atom": 5.1, "centre_eV": -3.78, "lower_mark_eV": -5.1, "upper_mark_eV": -2.3}}, "shares_within_0.3_eV_of_the_valence_band_top_percent": {"Cr 3d": 49, "O 2p": 44, "Sr 4d": 4, "the rest": 3}, "shares_within_0.3_eV_of_the_conduction_band_bottom_percent": {"Cr 3d": 49, "O 2p": 24, "Sr 4d": 14, "the rest": 13}, "shares_of_the_highest_filled_state_percent": {"Cr 3d": 48, "O 2p": 45, "Sr 4d": 4, "the rest": 2}, "shares_of_the_lowest_empty_state_percent": {"Cr 3d": 45, "Sr 4d": 20, "O 2p": 20, "the rest": 15}, "other_spins_edge_below_the_valence_band_top_eV": 2.14, "other_spins_edge_above_the_conduction_band_bottom_eV": 0.61, "top_and_bottom_have_opposite_spins": false}, "structure": {"cell": {"a": 7.212, "b": 5.728, "c": 10.095}, "sites": [["Sr", "4c", 0.0032, 0.25, 0.1977], ["Sr", "4c", 0.3578, 0.25, 0.9385], ["Cr", "4c", 0.2885, 0.25, 0.5788], ["O", "4c", 0.029, 0.25, 0.9306], ["O", "4c", 0.1799, 0.25, 0.4189], ["O", "8d", 0.1932, 0.501, 0.6525]], "relaxed_in": "r²SCAN+U (U = 1 eV on Cr)", "starting_structure": "a guess, made by putting other elements into another crystal's structure, and relaxing or resizing it with learned potentials"}, "ground_state": {"method": "r²SCAN+U", "program": "our DFT code", "energy_above_hull_meV_per_atom": 27, "magnetic_order": "ferromagnetic", "kind_of_order_is_decided_in_this_method": false}, "notes_on_the_results": {"notes": ["The remaining notes are on the crystal's structure and ground state.", "The crystal lies 27 meV per atom above another structure of this formula, a measured one (COD 1539958) in space group Pna2_1.", "The magnetic order is undecided, since the lowest states are too close to rank with confidence.", "The gap depends on the order: in r²SCAN+U and on the same k-points, another state, with opposed spins and no net moment, has a gap that is 0.19 eV wider.", "The electrons with a U may settle in several states, and this is the lowest that a search found in this cell."]}, "run_times": {"this_property": ["Our DFT code, r²SCAN+U single point with density of states, 2 runs (28 atoms, 60 k-points, 480-point k-mesh for the density of states, spin-polarised): 1.9 to 2.1 min each on 16 vCPUs (AMD EPYC).", "Of these, the runs added for the analysis of the shells (methods run: r²SCAN+U) used 31 vCPU-minutes.", "Of these, the runs added for the analysis of the band edges (methods run: r²SCAN+U) used 34 vCPU-minutes.", "A calculation may also rest on runs that weren't added for it."]}}